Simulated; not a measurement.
{"formula": "Rb2Hg2SnTe4", "space_group": "C2/m", "property": "point defect", "of": {"defect": "F on Te's site", "site": ["Te", "4i", 0.4922, 0, 0.2533]}, "method": {"name": "HSE06 supercell at one k-point, with the atoms held where r²SCAN+rVV10 left them after a search in PBEsol, and corrected for its size", "program": "VASP 6.6.1, with our DFT code for the band gap and the permittivities, and pydefect 0.10.1 for the correction"}, "notes": ["Charges from +1 to −1 were calculated, in a supercell of 54 atoms whose images lie 12.1 Å apart. There, at one mean-value k-point, away from Γ, VASP relaxed twelve defect structures with PBEsol, and then, with r²SCAN+rVV10, the best at each charge that the defect held. A relaxation stops, often at its first step in the second functional, once it is predicted to gain under 4 meV more in the first or 8 meV in the second, and that gain is counted. One that runs out of steps may have up to 50 meV left. The size correction (after Kumagai and Oba) uses a static permittivity of 11 to 76 by axis. Of two sites it is on the one that is lowest at a charge of +1, by 0.62 eV in PBEsol. Its other charges were started only there, and on another site its levels may differ.", "Only the nearest neighbours are listed, so longer bonds may be left out."], "caution": "The crystal's structure or ground state is in some doubt; see the notes after the results.", "structure": {"cell": {"a": 17.044, "b": 4.646, "c": 8.559, "beta": 109.46}, "sites": [["Rb", "4i", 0.1297, 0, 0.5712], ["Hg", "4i", 0.334, 0, 0.0225], ["Sn", "2a", 0, 0, 0], ["Te", "4i", 0.2006, 0, 0.1894], ["Te", "4i", 0.4922, 0, 0.2533]], "relaxed_in": "r²SCAN+rVV10", "starting_structure": "a calculated one from the Alexandria database"}, "values": {"host_band_gap_eV": 0.75, "stable_charges": [1, -1], "transition_levels": [{"charges": "+1/-1", "above_valence_band_eV": 0.3, "below_conduction_band_eV": 0.45}]}, "ground_state": {"method": "r²SCAN+rVV10", "program": "our DFT code", "energy_above_hull_meV_per_atom": 28, "magnetic_order": "none"}, "notes_on_the_results": {"notes": ["VASP then ran HSE06 on two of the defect's structures and on the perfect cell, with the atoms held. Those are the states that were stable in r²SCAN or might become so, and the hybrid hasn't tested any other charge. The valence-band top is the perfect cell's highest level, moved by r²SCAN's step from its k-point to the true top, and the gap of 0.7 eV is HSE06's by our DFT code. These values leave out spin–orbit coupling, which hardly changes the ground state's gap.", "As the Fermi level rises through the gap, the defect's charge goes from +1 to −1. (+1/−1) lies 0.30 eV above the valence-band top and 0.45 eV below the conduction-band bottom. It takes more than one electron at once (negative U), and there the charge 0 lies 0.29 eV higher by a hydrogen-like estimate.", "Counting from the valence-band top, the study from r²SCAN+rVV10's energies, in the same gap, has (+1/−1) at 0.13 eV.", "At a charge of +1, it has 1 Hg at 2.32 Å and 2 Rb at 2.72 Å, where Te had 1 Hg at 2.76 Å, 2 Sn at 3.21 Å and 4 Rb at 3.75 Å (of which 2 Rb are now 4.42 to 4.45 Å away and 2 Sn are now 3.90 to 3.93 Å away), and lies 1.4 Å off the site. At a charge of −1, it has 4 Rb at 2.78 to 2.88 Å, 1 Hg at 2.91 Å and 1 Te at 3.21 Å, where Te had 1 Hg at 2.76 Å, 2 Sn at 3.21 Å and 4 Rb at 3.75 Å (of which 2 Sn are now 4.28 Å away), and lies 1.2 Å off the site, and one Hg atom has moved 0.7 Å towards the defect's site.", "The remaining notes are on the crystal's structure and ground state.", "In r²SCAN+rVV10, a gap as narrow as this crystal's is often half the real one, or less."], "on_the_method": {"known_error": "Twenty donors' levels were 0.13 eV from measured ones on average, but the eight deeper than 0.1 eV were 0.3 off and the worst 1.2."}}, "run_times": {"this_property": ["Our DFT code, r²SCAN single point, 2 runs (9 atoms): 14 s (36 k-points) and 34 s (135 k-points) on 4 vCPUs (Intel Xeon).", "Our DFT code, r²SCAN single point with band energies, 2 runs (9 atoms, 80 k-points): 13 s (bands at 63 k-points) and 17 s (bands at 142 k-points) on 16 vCPUs (Intel Xeon).", "Our DFT code, r²SCAN single point with band energies, 2 runs (9 atoms, 80 k-points): 36 s (bands at 4 k-points) and 46 s (bands at 30 k-points) on 4 vCPUs (Intel Xeon).", "Our DFT code, HSE06 single point with band energies (9 atoms, 72 k-points, bands at 7 k-points): 3.4 min on 32 vCPUs (Intel Xeon).", "Our DFT code, r²SCAN DFPT Γ-point phonons, permittivity and Born charges with their ground state (9 atoms, 80 k-points, 640-point k-mesh for the density and further k-points of its own for the field's response): 5.3 min on 16 vCPUs (Intel Xeon).", "Our DFT code, r²SCAN DFPT Γ-point phonons with their ground state (9 atoms, 288 k-points): 3.2 min on 16 vCPUs (Intel Xeon).", "pydefect, finite-size charge corrections, 13 runs: 2 to 4 s each on 4 vCPUs (AMD EPYC), summing to 38 s.", "Its runs, timed or not, include those on the perfect crystal, and the semilocal search for the defect's structures."]}}